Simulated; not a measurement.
{"formula": "Ga3AlN4", "space_group": "Pm", "property": "thermal expansion", "method": {"name": "the quasi-harmonic approximation to first order (Grüneisen's relation), by finite displacements in r²SCAN", "program": "The DFT code for the forces and stresses, with our own scripts for the phonons and their sums", "known_error": "In our test of r²SCAN on 31 insulators without moments, mostly simple and all bonded in three dimensions, the mean coefficient near 300 K was typically 9% from the measured one, and nine in ten were within 20%, while the seven whose axes were compared, all uniaxial, were typically 1 × 10⁻⁶/K off along an axis and 4 at worst, which a crystal that expands more may exceed."}, "notes": ["The phonons are frozen waves at 6 special wavevectors, in supercells of up to 32 atoms, with the crystal pulled and pushed by up to 0.8%.", "The modes and the stiffness are kept as at 0 K, so above 300 K a real crystal's coefficient usually rises further than these do.", "The full quasi-harmonic approximation, which lets the crystal soften as it swells and here, as a simplification, takes each frequency as a straight line in the strain, tends to overshoot in insulators.", "The listed modes are at the volume of 0 K, and their Grüneisen parameters are for pressure from all sides. A single mode's is less sure than a group's, above all at a low frequency.", "Left out are defects, melting and other changes of phase, and any anharmonicity beyond the modes' shift with strain.", "A mean coefficient is over the directions, and at one temperature unless a range is named. The bulk moduli are Reuss's bound. Those at 0 and 300 K are the static lattice's at those temperatures' volumes, so they have only the softening that comes from swelling. The modes are grouped by frequency, and their Grüneisen parameters are weighted by heat capacity. Those, the thermal pressures and any compliances are at the volume of 0 K with zero-point motion, and the mean coefficient is the thermal pressure over three times the modulus there.", "Wavevectors q are in the reciprocal axes of the conventional cell.", "The remaining notes are on the crystal's structure and ground state.", "The gap in r²SCAN is typically 20 to 30% too narrow, by our tests."], "structure": {"cell": {"a": 5.139, "b": 3.163, "c": 5.477, "beta": 90.04}, "sites": [["Ga", "1a", 0, 0, 0], ["Ga", "1a", 0.4994, 0, 0.6653], ["Ga", "1b", 0.0001, 0.5, 0.4964], ["Al", "1b", 0.4987, 0.5, 0.1642], ["N", "1a", 0.3819, 0, 0.0055], ["N", "1a", 0.879, 0, 0.6653], ["N", "1b", 0.3798, 0.5, 0.4909], ["N", "1b", 0.8675, 0.5, 0.1642]], "relaxed_in": "r²SCAN", "starting_structure": "a calculated one from the Materials Project"}, "values": {"mean_linear_expansion_at_300_K_1e-6_per_K": 3.6, "expansion_by_axis_at_300_K_1e-6_per_K": {"a": 3.4, "b": 3.6, "c": 3.8}, "principal_expansions_at_300_K_1e-6_per_K": [3.4, 3.6, 3.8], "mean_linear_expansion_by_temperature_1e-6_per_K": {"100 K": 0.6, "200 K": 2.2, "300 K": 3.6, "400 K": 4.5, "500 K": 5.0, "700 K": 5.5, "1000 K": 5.8, "1300 K": 6.0}, "mean_linear_expansion_from_300_to_1000_K_1e-6_per_K": 5.2, "fully_quasi_harmonic_expansion_at_300_K_1e-6_per_K": 3.7, "mean_gruneisen_parameter_at_300_K": 0.85, "mean_frequency_by_half_of_the_modes_cm-1": {"lower": 245, "upper": 643}, "gruneisen_parameter_by_half_of_the_modes": {"lower": 0.5, "upper": 1.4}, "part_of_mean_expansion_by_half_of_the_modes_1e-6_per_K": {"lower": 1.5, "upper": 2.1}, "thermal_pressure_at_300_K_MPa_per_K": 2.1, "zero_point_swelling_percent_of_volume": 0.72, "volume_at_300_K_Å3_per_atom": 11.22, "density_at_300_K_g_per_cm3": 5.4, "static_bulk_modulus_GPa": 201, "bulk_modulus_at_0_K_GPa": 196, "bulk_modulus_at_300_K_GPa": 195, "heat_capacity_at_constant_pressure_at_300_K_J_per_K_mol_atoms": 17.0, "specific_heat_at_300_K_J_per_g_K": 0.466, "calculated_wavevectors": [{"at": "q = (0, 0, 1/4)", "percent_of_zone": 12.5, "modes_as_cm-1_and_gruneisen_parameter": [[65, 0.1], [67, -0.1], [121, 1.0], [141, -0.2], [170, -0.02], [175, 0.42], [195, 0.43], [250, 0.11], [267, 0.8], [299, 1.03], [386, 1.0], [403, 1.1], [546, 1.51], [558, 1.54], [569, 1.49], [592, 1.43], [596, 1.5], [609, 1.49], [649, 1.63], [652, 1.33], [683, 1.33], [700, 1.3], [723, 1.17], [787, 1.15]]}, {"at": "q = (1/2, 0, −1/4)", "percent_of_zone": 12.5, "modes_as_cm-1_and_gruneisen_parameter": [[127, 0.0], [140, 0.1], [148, 0.5], [160, 0.4], [172, 0.1], [189, 0.36], [192, 0.41], [241, 1.1], [243, 0.1], [284, 1.04], [375, 1.07], [406, 1.06], [563, 1.54], [568, 1.5], [576, 1.48], [592, 1.43], [592, 1.5], [614, 1.43], [635, 1.48], [648, 1.62], [698, 1.23], [716, 1.2], [726, 1.17], [767, 1.19]]}, {"at": "q = (0, 1/4, 1/4)", "percent_of_zone": 25.0, "modes_as_cm-1_and_gruneisen_parameter": [[116, -0.2], [124, 0.2], [190, 0.26], [194, 0.49], [202, 0.49], [219, 0.91], [235, 0.74], [258, 0.75], [288, 1.07], [351, 0.64], [379, 0.97], [394, 1.05], [558, 1.52], [574, 1.5], [587, 1.48], [611, 1.45], [623, 1.45], [634, 1.38], [648, 1.35], [657, 1.5], [675, 1.37], [691, 1.34], [709, 1.21], [764, 1.18]]}, {"at": "q = (1/2, 1/4, −1/4)", "percent_of_zone": 25.0, "modes_as_cm-1_and_gruneisen_parameter": [[154, 0.1], [162, 0.1], [168, 0.2], [180, 0.48], [193, 0.27], [204, 0.44], [224, 0.57], [253, 0.83], [296, 1.07], [363, 0.77], [380, 0.96], [409, 1.0], [565, 1.56], [580, 1.5], [584, 1.51], [600, 1.43], [609, 1.46], [640, 1.39], [643, 1.55], [661, 1.48], [689, 1.26], [700, 1.26], [716, 1.18], [752, 1.2]]}, {"at": "q = (0, 1/2, 1/4)", "percent_of_zone": 12.5, "modes_as_cm-1_and_gruneisen_parameter": [[170, 0.18], [179, 0.19], [183, 0.51], [202, 0.53], [219, 0.51], [241, 0.81], [255, 0.59], [290, 0.8], [303, 1.04], [368, 0.72], [385, 0.87], [454, 0.95], [572, 1.53], [598, 1.46], [602, 1.52], [605, 1.43], [619, 1.46], [640, 1.44], [650, 1.43], [665, 1.45], [673, 1.35], [686, 1.34], [703, 1.18], [719, 1.28]]}, {"at": "q = (1/2, 1/2, −1/4)", "percent_of_zone": 12.5, "modes_as_cm-1_and_gruneisen_parameter": [[164, 0.0], [169, 0.0], [171, 0.15], [191, 0.31], [201, 0.41], [217, 0.47], [230, 0.17], [268, 0.52], [333, 1.05], [396, 0.92], [402, 0.85], [477, 0.99], [568, 1.57], [579, 1.51], [588, 1.54], [618, 1.43], [621, 1.43], [633, 1.45], [643, 1.55], [670, 1.46], [687, 1.27], [691, 1.26], [696, 1.26], [713, 1.23]]}]}, "ground_state": {"method": "r²SCAN", "program": "dft", "energy_above_hull_meV_per_atom": 4, "magnetic_order": "none"}, "notes_on_the_results": {"notes": ["As a check, a set that samples the zone more coarsely (one special wavevector, in a supercell of 32 atoms) gives a mean coefficient of 3.8 × 10⁻⁶/K and a mean Grüneisen parameter of 0.88, both at 300 K. In one direction the two sets' coefficients differ by up to 0.5 × 10⁻⁶/K. Both sets were chosen by the learned potentials PET-OMAD and PET-MAD, which give 4.0 and 3.8 × 10⁻⁶/K for the mean coefficient at 300 K, on structures that the potentials relaxed and DFT didn't.", "In the coarser set of wavevectors, the Grüneisen parameters of the groups of modes differ by up to 0.06, and their mean frequencies by up to 1%.", "Modes with a negative Grüneisen parameter cancel under 1% of what the rest adds to the mean coefficient. In the coarser set that share is 0%.", "In so low a symmetry the expansion's principal directions needn't be the cell's axes. That of the lowest coefficient lies at 0° to a, 90° to b and 90° to c, and that of the highest at 90° to a, 90° to b and 0° to c. At the rate that holds at 300 K, β changes by 0.00° for each 1000 K.", "In DFT the crystal has no imaginary mode at the wavevectors that were calculated for these numbers, near the volume that zero-point motion gives it. It is stable throughout the zone in the learned potentials PET-OMAD, PET-MAD and PET-OMat, on structures that the potentials relaxed and DFT didn't.", "A separate calculation of its harmonic spectrum, by frozen waves, found no imaginary mode at its own wavevectors.", "The remaining notes are on the crystal's structure and ground state.", "An estimate puts this formula's other structure higher. It rests on a stored DFT result in the DFT code's r²SCAN."]}, "run_times": {"this_property": ["The learned potential PET-OMAD, relaxation, and quasi-harmonic phonons in supercells (8-atom unit cell): 2.5 min on 4 vCPUs (AMD EPYC).", "The learned potential PET-MAD, relaxation, and quasi-harmonic phonons in supercells (8-atom unit cell): 2.9 min on 4 vCPUs (AMD EPYC).", "The learned potential PET-OMat, relaxation, and quasi-harmonic phonons in supercells (8-atom unit cell): 2.0 min on 4 vCPUs (AMD EPYC).", "r²SCAN single point, 38 runs (8 atoms, 224 k-points): 5 to 22 s each on 4 vCPUs, summing to 7.7 min.", "r²SCAN single point, 22 runs (8 atoms, 224 k-points): 11 to 14 s each on 4 vCPUs (AMD EPYC), summing to 4.4 min.", "r²SCAN single point, 1024 runs (32 atoms): from 10 s to 28 s (both of those: 50 k-points, 535 eV cutoff) on 16 vCPUs (AMD EPYC), summing to 4.5 h.", "Together these used 73 vCPU-hours."]}}